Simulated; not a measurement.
{"formula": "ZnAlMoO4", "space_group": "Cmcm", "property": "refractive index and optical absorption", "method": {"name": "r²SCAN+U by independent particles, moved to HSE06's gap, without excitons, local fields, phonons or spin–orbit coupling", "program": "dft", "known_error": "We have no test on magnets, and in our tests on 54 other crystals with direct gaps over 1.2 eV, it missed the refractive index measured below the gap by 3% on average."}, "notes": ["In a magnet one shift for all transitions is crude, and those within an ion's own shell, which colour many such crystals, are missing.", "The onsets share the error of HSE06's gap. In our one test on a magnet of a 4d or 5d metal HSE06's gap was about 2 eV wider than the measured one, and in 44 magnetic insulators of 3d metals it missed by 0.7 eV on average.", "The remaining notes are on the crystal's structure and ground state.", "The gap in r²SCAN+U may be too narrow, but a U on Mo or W can also open a gap in a crystal that is really a metal.", "r²SCAN+U can choose the wrong magnetic order, or give one to a crystal that really has none."], "caution": "Some of these results are doubtful; see the notes after them.", "values": {"refractive_index_at_long_wavelengths": 2.0, "electronic_permittivity": 4.01, "refractive_index_at_589_nm": 2.05, "refractive_index_at_589_nm_by_polarisation": {"along a": 2.01, "along b": 2.06, "along c": 2.09}, "birefringence_at_long_wavelengths": 0.075, "birefringence_at_589_nm": 0.08, "abbe_number": 27, "onset_of_direct_absorption_at_1_per_μm_eV": 3.9, "onset_above_band_gap_eV": 1.28, "onset_of_direct_absorption_at_10_per_μm_eV": 4.61, "direct_absorption_at_589_nm_per_μm": 0, "efficiency_of_an_ideal_solar_cell_0.5_μm_thick_by_direct_absorption_percent": 0.9}, "structure": {"cell": {"a": 5.748, "b": 8.866, "c": 6.188}, "sites": [["Zn", "4c", 0, 0.3367, 0.25], ["Al", "4c", 0, 0.6504, 0.25], ["Mo", "4a", 0, 0, 0], ["O", "8f", 0, 0.2375, 0.5207], ["O", "8g", 0.235, 0.5151, 0.25]], "relaxed_in": "r²SCAN+U (U = 2.7 eV on Mo)", "starting_structure": "a calculated one from the Alexandria database"}, "ground_state": {"method": "r²SCAN+U", "program": "dft", "energy_above_hull_meV_per_atom": 88, "magnetic_order": "antiferromagnetic"}, "notes_on_the_results": {"notes": ["Every transition is moved up by 0.06 eV, which makes the least direct gap 2.81 eV, as in HSE06. The band gap in HSE06 is 2.62 eV, and without phonons nothing is absorbed between the two.", "The transition across r²SCAN+U's least direct gap is forbidden or nearly so: its Kane energy 2|p|²/m is under 0.01 eV. The first transition at that point whose mean Kane energy is 1 eV or more lies 1.23 eV higher.", "Direct absorption that is under 1 per μm, but can still matter in a thick piece, begins at the least direct gap of 2.81 eV.", "Some polarisation reaches 1 per μm at 3.82 eV, and at 4.02 eV all of them do, a spread of 0.20 eV. By axis, it is first reached at 3.82 eV along a, 3.87 eV along b and 4.02 eV along c.", "Up to 10 eV, the mean ε₂, smoothed by 0.1 eV, has peaks of 2.1 at 4.9 eV and 4.6 at 8.6 eV.", "Sunlight (AM1.5G) offers 4.8 mA/cm² above the band gap of 2.62 eV, of which a film 500 nm thick on a mirror, with no reflection at its front, absorbs 0.4 by direct transitions. With only the radiative loss of a perfect absorber with that gap, a film's efficiency would be 0.9%.", "The order of its spins splits polarisations that the given structure makes alike, so the spread of the onsets is unsure, and the birefringence may owe something to that order.", "HSE06 can hold up moments and open a false gap in a compound of a 4d or 5d metal that is really a metal, as many ruthenates and molybdates are.", "The remaining notes are on the crystal's structure and ground state.", "A U works against bonds between atoms of Mo or W, and favours moments in their place. In this crystal, atoms of Mo or W have moments, and their polyhedra share edges or faces. Not all such neighbours really bond. But if these do, their moments, their couplings and the gap may be false, and a form with shorter bonds may be more stable. An oxide may also seem much more stable than it is: of 36 with such moments, the U lowered the energy above the hull in 28, and by over 100 meV per atom in 11."]}, "run_times": {"this_property": ["HSE06 single point with band energies (28 atoms, 24 k-points, bands at 5 k-points, spin-polarised): 38 s on 16 vCPUs (AMD EPYC).", "PBEsol+U single point (28 atoms, 12 k-points, spin-polarised): 13 s on 4 vCPUs (AMD EPYC).", "HSE06 single point (28 atoms, 24 k-points, spin-polarised): 30 s on 16 vCPUs (AMD EPYC).", "r²SCAN+U single point with independent-particle optics (28 atoms, 120 k-points, 60-point k-mesh for the optics, 200 bands, k·p interpolation between the k-points, spin-polarised): 87 s on 16 vCPUs (AMD EPYC).", "r²SCAN+U single point with independent-particle optics (28 atoms, 120 k-points, 1 k-point for the optics, 61 empty bands, spin-polarised): 33 s on 16 vCPUs (AMD EPYC).", "Together these used 51 vCPU-minutes."]}}